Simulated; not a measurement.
{"formula": "Zr2Ni3Sn2", "space_group": "R3m", "property": "electric field gradients and quadrupole couplings", "method": {"name": "r²SCAN", "program": "our DFT code", "known_error": "In our tests on 74 crystals, 83 quadrupole couplings of various elements lay typically 10% from the measured ones, and within 25% four times in five, though small ones can be far off."}, "notes": ["The gradients are for atoms at rest. Vzz is the tensor's principal value of largest size. A coupling is the size of eQVzz/h, for the isotope's tabulated quadrupole moment Q (Stone, IAEA, INDC(NDS)-0833, 2021). A site's number counts its element's sites in the structure's order.", "Spin–orbit coupling is left out, which can move the gradients at and beside Sn. In our tests it moved some heavy elements' by next to nothing, and Bi's in Bi₂Se₃ by over half."], "caution": "Some of these results are doubtful; see the notes after them.", "values": {"sites": {"Zr1": {"Vzz_1e21_V_per_m2": -6.97, "asymmetry": 0.0, "isotope": "91Zr", "quadrupole_coupling_size_MHz": 29.6, "highest_NQR_line_MHz": 8.89}, "Zr2": {"Vzz_1e21_V_per_m2": 4.56, "asymmetry": 0.0, "isotope": "91Zr", "quadrupole_coupling_size_MHz": 19.4, "highest_NQR_line_MHz": 5.82}, "Ni1": {"Vzz_1e21_V_per_m2": 0.02}, "Ni2": {"Vzz_1e21_V_per_m2": 0.5, "asymmetry": 0.0, "Vzz_axis": "along c (along its bonds to Sn and Zr)", "isotope": "61Ni", "quadrupole_coupling_size_MHz": 1.96, "highest_NQR_line_MHz": 0.98}, "Ni3": {"Vzz_1e21_V_per_m2": 1.25, "asymmetry": 0.0, "Vzz_axis": "along c (along its bonds to Sn and Zr)", "isotope": "61Ni", "quadrupole_coupling_size_MHz": 4.91, "highest_NQR_line_MHz": 2.46}, "Sn1": {"Vzz_1e21_V_per_m2": 0.76, "asymmetry": 0.0}, "Sn2": {"Vzz_1e21_V_per_m2": 3.62, "asymmetry": 0.0}}}, "structure": {"cell": {"a": 4.373, "c": 21.562}, "sites": [["Zr", "3a", 0, 0, 0], ["Zr", "3a", 0, 0, 0.4936], ["Ni", "3a", 0, 0, 0.1211], ["Ni", "3a", 0, 0, 0.6218], ["Ni", "3a", 0, 0, 0.8779], ["Sn", "3a", 0, 0, 0.248], ["Sn", "3a", 0, 0, 0.746]], "relaxed_in": "r²SCAN", "starting_structure": "a calculated one from the Open Quantum Materials Database"}, "ground_state": {"method": "r²SCAN", "program": "our DFT code", "energy_above_hull_meV_per_atom": 82, "magnetic_order": "none"}, "notes_on_the_results": {"notes": ["By Löwdin's projections, Ni1's d orbitals hold 8.87 electrons, and dxy + dx²−y² − (dxz + dyz)/2 − dz² is −0.02, with z along the axis of Vzz; Ni2's d orbitals hold 8.90 electrons, and dxy + dx²−y² − (dxz + dyz)/2 − dz² is +0.02, with z along the axis of Vzz; Ni3's d orbitals hold 8.97 electrons, and dxy + dx²−y² − (dxz + dyz)/2 − dz² is −0.01, with z along the axis of Vzz. These counts move charge from anions to cations, so they compare only between sites with like neighbours, and to about 0.03 electron. A positive imbalance makes Vzz more positive, but uneven p orbitals, which aren't counted, often outweigh it.", "The gradient at Ni1, Ni2 and Ni3 is less sure than the known error says. In our repeats of gradients over 0.3 × 10²¹ V/m² that passed our other checks, our DFT code's and VASP's sizes differed by over a quarter at 17 of 48 sites of Ni and 12 of 44 of Ir, against 4% of all others.", "At Zr1, Zr2, Sn1 and Sn2, a coarser mesh of k-points may change the gradient by up to a quarter, or by 0.04 × 10²¹ V/m² where it is small.", "At Ni1 the asymmetry comes out as 0.00, with Vzz along c (along its bonds to Sn and Zr), and 61Ni's coupling and highest NQR line as 0.071 and 0.036 MHz. Only Vzz is given as a value, and it shows only that the gradient is near zero, since in a metal so small a one may be mostly the k-mesh's noise."]}, "run_times": {"this_property": ["Our DFT code, r²SCAN single point with electric field gradients (7 atoms, 4,000 k-points): 34 s on 16 vCPUs (AMD EPYC).", "Our DFT code, r²SCAN single point with electric field gradients (7 atoms, 1,728 k-points): 58 s on 4 vCPUs (AMD EPYC).", "Our DFT code, r²SCAN single point (7 atoms, 864 k-points): 53 s on 4 vCPUs (AMD EPYC).", "Together these used 16 vCPU-minutes."]}}